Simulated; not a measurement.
{"formula": "BaLaCuSeS2", "space_group": "Cmcm", "property": "Seebeck coefficient against doping and temperature", "of": {"carriers": "holes"}, "method": {"name": "Boltzmann equation at a constant relaxation time, on r²SCAN's bands with spin–orbit coupling and without rVV10", "program": "The DFT code and BoltzTraP2 26.3.1", "known_error": "In our only tests with gaps over 1 eV in r²SCAN, on three oxides and TiCoSb, whose gaps reach 2.2 eV, it fell short of all 14 measured coefficients, typically by a third. Our checks add no k-points between the lines that a note describes, so a value can occasionally be off by several times what they show, above all where many bands cross near an edge, as in a supercell."}, "notes": ["Each mass is that of one parabolic band with as many holes and the same conductivity or Seebeck coefficient.", "The values without an axis are for grains of all orientations side by side.", "While one sign of carrier conducts, the coefficient depends on how the relaxation time changes with energy, and not on its length. The second set of values has scattering in proportion to the density of states, which in doped crystals missed measurements by more, nearly always falling short, and sometimes had the wrong sign.", "Doping only moves the Fermi level in the static crystal's bands, which is crude at 10²¹ per cm³. Phonon drag and polarons are left out, and whether the crystal can be so doped or so heated isn't calculated.", "The remaining notes are on the crystal's structure and ground state.", "r²SCAN+rVV10 puts Cu's and Ag's filled d levels too high, so such a compound's gap is typically 0.6 to 1.1 eV too narrow, and can close."], "caution": "Some of these results are doubtful; see the notes after them.", "values": {"net_doping_per_cm3": [1e+18, 1e+19, 1e+20, 1e+21], "seebeck_coefficient_microvolt_per_K": {"300 K": [542, 348, 182, 86], "600 K": [695, 497, 307, 148], "900 K": [768, 571, 375, 193]}, "seebeck_coefficient_with_scattering_by_density_of_states_microvolt_per_K": {"300 K": [450, 255, 81, 9], "600 K": [576, 378, 188, 46], "900 K": [651, 459, 264, 94]}, "seebeck_coefficient_by_axis_microvolt_per_K": {"a": {"300 K": [530, 336, 171, 92], "600 K": [694, 496, 308, 158], "900 K": [774, 577, 382, 203]}, "b": {"300 K": [547, 352, 187, 98], "600 K": [704, 506, 315, 154], "900 K": [769, 572, 376, 191]}, "c": {"300 K": [570, 376, 206, 70], "600 K": [692, 494, 300, 123], "900 K": [751, 554, 357, 171]}}, "conductivity_over_relaxation_time_1e18_per_ohm_m_s": {"300 K": [0.021, 0.21, 1.8, 11], "600 K": [0.013, 0.13, 1.2, 9.4], "900 K": [0.009, 0.09, 0.88, 7.6]}, "conductivity_over_relaxation_time_by_axis_1e18_per_ohm_m_s": {"a": {"300 K": [0.04, 0.39, 3.2, 19], "600 K": [0.023, 0.22, 2.1, 16], "900 K": [0.016, 0.16, 1.6, 14]}, "b": {"300 K": [0.0084, 0.083, 0.73, 5.0], "600 K": [0.0054, 0.054, 0.52, 4.2], "900 K": [0.0039, 0.039, 0.39, 3.4]}, "c": {"300 K": [0.015, 0.15, 1.4, 11], "600 K": [0.01, 0.1, 1.0, 7.6], "900 K": [0.007, 0.069, 0.68, 5.6]}}, "undoped_seebeck_coefficient_microvolt_per_K": {"900 K": -584}, "undoped_seebeck_coefficient_with_scattering_by_density_of_states_microvolt_per_K": {"900 K": -862}, "undoped_seebeck_coefficient_by_axis_microvolt_per_K": {"a": {"900 K": -553}, "b": {"900 K": -715}, "c": {"900 K": -537}}, "undoped_conductivity_over_relaxation_time_1e18_per_ohm_m_s": {"900 K": 0.00052}, "undoped_conductivity_over_relaxation_time_by_axis_1e18_per_ohm_m_s": {"a": {"900 K": 0.00086}, "b": {"900 K": 0.00033}, "c": {"900 K": 0.00035}}, "undoped_carriers_of_each_sign_per_cm3": {"900 K": 1.1e+16}, "fermi_level_below_the_valence_band_top_eV": {"300 K": [-0.1, -0.03, 0.04, 0.14], "600 K": [-0.28, -0.16, -0.04, 0.11], "900 K": [-0.49, -0.32, -0.14, 0.06]}, "conductivity_mass_in_electron_masses": {"300 K": [1.3, 1.4, 1.6, 2.5], "600 K": [2.2, 2.2, 2.3, 3.0], "900 K": [3.1, 3.1, 3.2, 3.7]}, "seebeck_mass_in_electron_masses": {"300 K": [1.5, 1.5, 1.8, 3.0], "600 K": [2.4, 2.4, 2.5, 3.0], "900 K": [2.8, 2.8, 2.8, 3.0]}, "highest_power_factor_over_relaxation_time_1e10_W_per_m_K2_s": {"300 K": 8.9, "600 K": 21, "900 K": 28}, "doping_at_that_power_factor_per_cm3": {"300 K": 7e+20, "600 K": 1e+21, "900 K": 1e+21}, "seebeck_coefficient_at_that_power_factor_microvolt_per_K": {"300 K": 102, "600 K": 150, "900 K": 193}, "gap_of_these_bands_eV": 1.55}, "structure": {"cell": {"a": 4.173, "b": 13.638, "c": 11.053}, "sites": [["Ba", "4c", 0, 0.2444, 0.25], ["La", "4a", 0, 0, 0], ["Cu", "4c", 0, 0.5321, 0.25], ["Se", "4c", 0, 0.9252, 0.25], ["S", "8f", 0, 0.3683, 0.5791]], "relaxed_in": "r²SCAN+rVV10", "starting_structure": "a calculated one from the Open Quantum Materials Database"}, "ground_state": {"method": "r²SCAN+rVV10", "program": "dft", "energy_above_hull_meV_per_atom": 27, "magnetic_order": "none"}, "notes_on_the_results": {"notes": ["The bands have a gap of 1.55 eV, against a gap of 1.56 eV without spin–orbit coupling. r²SCAN puts empty f bands too low and filled ones too high, so these results would be unreliable if the narrow f bands of La lay near a band edge, which this calculation doesn't tell.", "Within 0.3 eV of their top, the valence bands have maxima at Γ (one valley), at Γ (one valley, 0.08 eV lower), at Γ (one valley, 0.12 eV lower) and at the zone-boundary point k = (0, 0, 0.5) (one valley, 0.21 eV lower). Here k is in the reciprocal axes of the conventional cell. Valleys with a barrier of under 15 meV between them count as one. Where two bands cross, the interpolation can make the crossing look like a valley.", "The sums count the calculated bands' states within 1.2 eV of the band edges, with BoltzTraP2's limit on the Fermi function's argument (fd._FD_XMAX) set to 60. For the second set, our script finds the mean squared velocity at each energy in bins of 0.005 meV, on up to eight randomly shifted k-meshes.", "BoltzTraP2 interpolated the bands from 288 k-points that symmetry leaves distinct, and misses further points near the edges by about 1 meV. The crystal's lattice planes lie up to 11.1 Å apart, so each k-point near a band edge was put on a line of 12 across the zone, at right angles to those planes. As a check, the sums were repeated with lines of half as many, and with a Fourier series that is smoother from one line to the next, each time with other random shifts. That changes the given tables of Seebeck coefficients and conductivities by 5% or less, with a coefficient's size taken as at least 86 μV/K and at most 500.", "The undoped values hang on the gap, and the coefficient above all on the assumption that electrons and holes have the same relaxation time. At 900 K they hold only for a perfect crystal, since a real one's defects can outnumber so few carriers. At 300 and 600 K so few carriers cross the gap that they aren't given.", "The highest power factor is sought among the dopings of 10¹⁷ to 10²¹ per cm³ that give the coefficient the carriers' own sign, and leave the Fermi level within 0.5 eV of the gap. At 900 K it is still rising at one of those limits."]}, "run_times": {"this_property": ["r²SCAN single point, 2 runs (12 atoms): 15 s (40 k-points) and 26 s (144 k-points) on 4 vCPUs (AMD EPYC).", "r²SCAN single point with band energies, 2 runs (12 atoms, 40 k-points): 14 s (bands at 8 k-points) and 31 s (bands at 52 k-points) on 4 vCPUs (AMD EPYC).", "r²SCAN+SOC single point with band energies, 3 runs (12 atoms, 40 k-points): from 23 s (bands at 34 k-points) to 42 s (bands at 76 k-points) on 16 vCPUs (AMD EPYC), summing to 95 s.", "r²SCAN+SOC single point with band energies (12 atoms, 40 k-points, bands at 177 k-points): 80 s on 16 vCPUs (Intel Xeon).", "BoltzTraP2, band interpolation and Boltzmann transport, 3 runs (12 atoms, 14 bands): from 11 s (288 irreducible k-points) to 17 s (195 irreducible k-points) on 4 vCPUs (AMD EPYC), summing to 43 s.", "BoltzTraP2, band interpolation and search for valleys (12 atoms, 14 bands, 117 irreducible k-points): 2 s on 4 vCPUs (Intel Xeon).", "Together these used 55 vCPU-minutes."]}}